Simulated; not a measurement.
{"film": "organosilicate glass (SiCOH) with one methyl group to three Si", "gas": "CH₄", "method": "Plane-wave PAW DFT in VASP 6.6.1, at Γ, in fixed periodic cells with one neutral molecule or atom of the gas. The learned potential PET-MAD-S 1.6, with D3, proposed the sites and paths, and chose the optimiser's steps. Any structure here was then relaxed on r²SCAN+rVV10's own forces, with a cutoff of 400 eV and VASP's standard PAW datasets for most non-metals. Those settings also gave the vibrations, and leave multiple bonds such as N₂'s about 1% too long. Energies are single points at those structures, with more accurate datasets and a cutoff of 600 eV, in r²SCAN+rVV10, rev-vdW-DF2, PBE0-D3(BJ) and r²SCAN. The last lacks long-range dispersion, and any of them may prefer another site or path than the first's. Spin is assumed to be absent. Energies have no zero-point or thermal term, unless they say so.", "cells": "The film is modelled by 5 periodic cells, with no surface, which were chosen from 12 for a low energy and a wide gap. Each was built from chosen groups, with no dangling bond, by Wooten, Winer and Weaire's bond switching on our own rough springs, at a chosen 1.72 g/cm³, so its chemistry is assumed, and a deposited film has more defects. The learned potential PET-MAD-S 1.6 then relaxed each, with or without a brief anneal, and kept whichever of 60 or more local disturbances lowered it, and r²SCAN+rVV10 relaxed it to zero stress. This case tried 5 of them, with their atoms relaxed again in VASP.", "check_against_measurements": "This case has no verdict of its own. r²SCAN+rVV10's medians, with zero-point energy, were compared with measurements by marks that were set beforehand. For He, Ne, H₂, O₂, Ar and N₂ in plain, melt-quenched amorphous SiO₂ they're 0.07 eV from silica glass's heats of solution on average, and five bind too strongly. That passes the mark of 0.1 eV, but is 64% of their mean size, so it shows little more than that they're small. SiO₂ of ordinary density that was built by bond switching does the same.", "known_errors": "These are in r²SCAN+rVV10, with percentages of the values' mean size. A case's cells scatter by 0.12 eV (33%) on average, as a standard deviation, so a median of five is itself rough. In cells of 22 films, nearly all of light elements, eight k-points, relaxing at the final settings, or single points in a second code (our DFT code) each moved the value by at most 0.006 eV (under 2%) on average, as did eight copies of the cell with one molecule, in the learned potential. A harder search from another seed found a site more than 0.05 eV lower in 1 of 30 cells, by 0.38 eV (57% of that one).", "film_alone": {"atoms_in_a_cell": {"Si": 30, "C": 10, "O": 55, "H": 30}, "density_g_per_cm3": 1.81, "median_gap_at_Γ_eV": {"r²SCAN+rVV10": 6.2, "rev-vdW-DF2": 5.37, "PBE0-D3(BJ)": 8.0, "r²SCAN": 6.34}}, "definitions": "A cell's energy of solution is that of moving one molecule or atom from the vacuum to the lowest site found in that cell, and is negative where it binds. The gas has to stay whole, with no new covalent bond, though it may bind to a metal's ion, and H₂O, NH₃, HF and H₂ to any cation. The potential relaxed it from dozens of starts in each cell, and r²SCAN+rVV10 from the lowest few of those. A real film also has rare sites that cells so small lack, which could hold the first of a gas more tightly. The gas's vibrations are harmonic, with the film held. One whose force constant is negative or under 0.05 eV/Å² is listed as soft, and is raised to that wherever it's used. The film's strain energy is that of its atoms as they stand, with the gas taken away, minus the relaxed film's. Two of the film's atoms count as bonded up to 0.33 Å beyond their covalent radii's sum, but not a metal to a metal, Si or Ge, nor two cations that only share an edge. A bond is listed as broken or made only if their distance also changes by more than 0.5 Å.", "cells_with_a_value": 5, "free_gas_in_r²SCAN+rVV10": {"bonds_Å": [1.09, 1.09, 1.09, 1.09], "wavenumbers_per_cm": [1320, 1320, 1320, 1560, 1560, 3020, 3140, 3140, 3150]}, "median_energy_of_solution_eV": {"r²SCAN+rVV10": -0.29, "rev-vdW-DF2": -0.27, "PBE0-D3(BJ)": -0.29, "r²SCAN": -0.07}, "methods_with_dispersion_agree": {"on_the_sign": true, "spread_eV": 0.02, "as_a_percent_of_r²SCAN+rVV10's": 7}, "r²SCAN+rVV10's_median_with_the_gas's_zero-point_energy_eV": -0.25, "by_cell": {"cell 1": {"energy_above_the_free_gas_eV": {"r²SCAN+rVV10": -0.26, "rev-vdW-DF2": -0.25, "PBE0-D3(BJ)": -0.28, "r²SCAN": -0.04}, "r²SCAN+rVV10": {"zero-point_energy_above_the_free_gas's_eV": 0.04, "gas's_wavenumbers_per_cm": ["soft", "soft", 100, 130, 150, 220, 1300, 1310, 1320, 1540, 1540, 3010, 3130, 3130, 3140], "gas's_bonds_Å": [1.09, 1.091, 1.091, 1.093], "nearest_contacts_Å": "H···H 2.27, H···H 2.40, H···H 2.41, H···H 2.54, H···O 2.65, H···O 2.81", "gas's_Bader_charge": 0.01, "from_its_centre_to_the_untouched_film's_nearest_atom_Å": 2.38, "film's_largest_move_Å": "H 0.48", "film's_strain_energy_eV": 0.02, "film's_bonds_changed": "none", "gas's_atoms_from_its_centre_Å": "C 0.00 0.00 0.00; H -0.40 1.00 0.20; H -0.08 -0.23 -1.07; H -0.56 -0.73 0.58; H 1.05 -0.04 0.30", "film's_atoms_within_4_Å_of_that_centre": "H 1.46 1.87 -1.12; H -2.58 0.20 -1.03; H 3.00 -1.19 0.40; O -2.55 0.72 1.98; H 2.48 0.56 2.13; O 0.67 -3.35 0.47; O -0.37 0.85 3.40; C 1.74 2.90 -1.34; C -3.51 0.67 -0.70; O -1.92 -2.96 1.03; O -1.65 -1.56 -3.07; H 1.51 3.51 -0.46; H -3.40 1.74 -0.87; Si -3.83 0.30 1.07"}}, "cell 2": {"energy_above_the_free_gas_eV": {"r²SCAN+rVV10": -0.28, "rev-vdW-DF2": -0.26, "PBE0-D3(BJ)": -0.29, "r²SCAN": -0.07}, "r²SCAN+rVV10": {"zero-point_energy_above_the_free_gas's_eV": 0.04, "gas's_wavenumbers_per_cm": ["soft", "soft", 100, 110, 160, 190, 1300, 1310, 1320, 1540, 1540, 3010, 3130, 3140, 3140], "gas's_bonds_Å": [1.091, 1.091, 1.091, 1.092], "nearest_contacts_Å": "H···H 2.41, H···H 2.53, H···H 2.68, H···H 2.73, H···O 2.80, H···H 2.81", "gas's_Bader_charge": 0.0, "from_its_centre_to_the_untouched_film's_nearest_atom_Å": 2.55, "film's_largest_move_Å": "H 0.20", "film's_strain_energy_eV": 0.01, "film's_bonds_changed": "none", "gas's_atoms_from_its_centre_Å": "C 0.00 0.00 0.00; H 0.18 -0.92 0.55; H -0.04 -0.23 -1.07; H 0.81 0.71 0.19; H -0.95 0.43 0.32", "film's_atoms_within_4_Å_of_that_centre": "H -0.54 2.03 -1.74; H -0.08 3.19 0.72; H 1.43 -1.11 2.75; H 2.73 -0.28 1.87; O 0.45 -2.99 -1.50; O -2.56 -1.23 1.99; H 2.26 -0.69 -2.61; O -1.74 -1.91 -2.52; C -1.34 2.57 -2.25; O -3.28 -1.64 -0.43; O -1.34 0.58 3.44; C 2.50 -1.11 2.55; O -3.06 0.31 -2.19; O 2.22 -3.02 0.49; H 0.67 3.69 -0.80; Si -3.12 -1.28 -1.98; C 0.66 3.86 0.28; H -1.94 3.08 -1.49; H 1.64 3.58 0.68"}}, "cell 3": {"energy_above_the_free_gas_eV": {"r²SCAN+rVV10": -0.3, "rev-vdW-DF2": -0.31, "PBE0-D3(BJ)": -0.32, "r²SCAN": -0.1}, "r²SCAN+rVV10": {"zero-point_energy_above_the_free_gas's_eV": 0.03, "gas's_wavenumbers_per_cm": ["soft", 70, "soft", "soft", 120, 150, 1310, 1310, 1320, 1540, 1540, 3010, 3120, 3130, 3130], "gas's_bonds_Å": [1.092, 1.092, 1.092, 1.092], "nearest_contacts_Å": "H···H 2.83, H···O 2.86, H···H 2.92, H···H 2.96, H···O 2.98, H···O 2.99", "gas's_Bader_charge": 0.01, "from_its_centre_to_the_untouched_film's_nearest_atom_Å": 3.06, "film's_largest_move_Å": "H 0.06", "film's_strain_energy_eV": 0.0, "film's_bonds_changed": "none", "gas's_atoms_from_its_centre_Å": "C 0.00 0.00 0.00; H -0.24 -0.46 -0.96; H 0.87 0.65 -0.10; H 0.23 -0.78 0.72; H -0.85 0.59 0.35", "film's_atoms_within_4_Å_of_that_centre": "H -0.37 2.11 -2.19; H -2.10 1.84 -1.98; O -2.98 -1.27 -1.22; O 2.07 -2.71 -0.82; H 1.13 0.70 -3.31; O -2.01 -2.94 0.57; O 3.58 -0.62 -0.14; C -1.33 2.10 -2.71; O -0.43 -3.52 -1.43; Si -3.27 -2.02 0.19; O -1.90 1.86 2.82; O -3.51 -0.96 1.37; H -1.31 1.30 -3.46"}}, "cell 4": {"energy_above_the_free_gas_eV": {"r²SCAN+rVV10": -0.32, "rev-vdW-DF2": -0.35, "PBE0-D3(BJ)": -0.35, "r²SCAN": -0.12}, "r²SCAN+rVV10": {"zero-point_energy_above_the_free_gas's_eV": 0.03, "gas's_wavenumbers_per_cm": ["soft", "soft", "soft", "soft", "soft", 120, 1310, 1310, 1310, 1540, 1540, 3000, 3120, 3120, 3130], "gas's_bonds_Å": [1.092, 1.092, 1.093, 1.093], "nearest_contacts_Å": "H···H 2.87, H···O 2.90, H···O 2.93, H···H 2.99, H···O 2.99, H···O 3.04", "gas's_Bader_charge": 0.0, "from_its_centre_to_the_untouched_film's_nearest_atom_Å": 3.07, "film's_largest_move_Å": "H 0.06", "film's_strain_energy_eV": 0.0, "film's_bonds_changed": "none", "gas's_atoms_from_its_centre_Å": "C 0.00 0.00 0.00; H -0.51 -0.14 0.95; H 0.99 0.41 0.18; H -0.57 0.69 -0.63; H 0.09 -0.96 -0.51", "film's_atoms_within_4_Å_of_that_centre": "H -0.31 2.66 1.57; H 0.94 -2.49 2.11; H 3.01 -0.27 -2.03; O -2.33 -2.78 -0.28; O -3.54 -0.45 -0.77; O -3.14 -1.20 1.71; O 0.97 -1.40 -3.47; Si -3.45 -1.75 0.21; O -1.67 1.52 -3.18; H 0.90 -3.74 0.85; C -1.16 3.22 1.96; H -1.93 3.24 1.18; O -2.28 0.88 3.14"}}, "cell 5": {"energy_above_the_free_gas_eV": {"r²SCAN+rVV10": -0.29, "rev-vdW-DF2": -0.27, "PBE0-D3(BJ)": -0.29, "r²SCAN": -0.06}, "r²SCAN+rVV10": {"zero-point_energy_above_the_free_gas's_eV": 0.04, "gas's_wavenumbers_per_cm": ["soft", 100, 120, 130, 170, 200, 1310, 1310, 1320, 1540, 1540, 3010, 3120, 3130, 3140], "gas's_bonds_Å": [1.091, 1.092, 1.092, 1.093], "nearest_contacts_Å": "H···H 2.38, H···H 2.50, H···O 2.65, H···H 2.76, H···H 2.82, H···O 2.85", "gas's_Bader_charge": 0.01, "from_its_centre_to_the_untouched_film's_nearest_atom_Å": 2.52, "film's_largest_move_Å": "H 0.41", "film's_strain_energy_eV": 0.02, "film's_bonds_changed": "none", "gas's_atoms_from_its_centre_Å": "C 0.00 0.00 0.00; H -0.82 0.36 -0.62; H 0.13 -1.08 -0.13; H -0.24 0.22 1.04; H 0.92 0.51 -0.29", "film's_atoms_within_4_Å_of_that_centre": "H 1.74 1.09 2.05; H -1.44 -1.62 -2.02; H -2.55 -1.71 0.49; H 3.02 -1.22 0.80; H -3.39 -0.18 0.23; O 1.68 -0.85 -2.84; O 0.54 3.46 0.22; O -1.95 -0.20 3.02; O 0.55 2.78 -2.32; C -3.42 -1.12 0.78; C -0.98 -1.99 -2.94; C 2.15 2.09 2.16; Si 0.26 -0.84 -3.64; O -0.26 0.69 -3.71; O -2.01 2.20 -2.43; Si 0.88 3.37 1.79; O -0.54 3.02 2.50; Si -0.61 2.18 -3.24; H 2.98 2.19 1.44"}}}, "run_times": ["r²SCAN+rVV10 relaxation and vibrations of the free gas, in VASP (5 atoms): 632 s on 16 vCPUs (Intel Xeon).", "single points in r²SCAN+rVV10, then rev-vdW-DF2, then r²SCAN, then PBE0-D3(BJ), in VASP, 16 runs (5 to 130 atoms): 166 to 1,964 s each on 16 vCPUs (AMD EPYC, Intel Xeon).", "r²SCAN+rVV10 relaxation of the film alone, in VASP, 10 runs (125 atoms): 247 to 1,297 s each on 16 vCPUs (AMD EPYC, Intel Xeon).", "the search for sites and paths with the learned potential PET-MAD-S 1.6, 5 runs (130 atoms): 4,897 to 10,482 s each on 16 vCPUs (AMD EPYC).", "r²SCAN+rVV10 relaxation of the gas at a site, in VASP, 20 runs (130 atoms): 179 to 1,434 s each on 16 vCPUs (AMD EPYC, Intel Xeon).", "r²SCAN+rVV10 search for the saddle at a top, in VASP, 43 runs (130 atoms): 294 to 1,564 s each on 16 vCPUs (AMD EPYC, Intel Xeon).", "r²SCAN+rVV10 relaxations from both sides of the highest top, in VASP, 5 runs (130 atoms): 1,061 to 2,027 s each on 16 vCPUs (AMD EPYC).", "single points in r²SCAN+rVV10, in VASP, 10 runs (125 atoms): 177 to 539 s each on 16 vCPUs (AMD EPYC, Intel Xeon).", "r²SCAN+rVV10 vibrations of the gas in the held film, in VASP, 10 runs (130 atoms): 1,196 to 2,370 s each on 16 vCPUs (AMD EPYC, Intel Xeon)."]}